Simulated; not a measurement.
{"formula": "NiRu3P8", "space_group": "P2/m", "property": "orbital make-up of the electronic states", "method": {"name": "r²SCAN, with Löwdin's projections of the states", "program": "our DFT code", "known_error": "In our tests on 61 crystals, our DFT code and VASP agreed within 0.05 eV on a centre and 1 point on a share nine times in ten, but another choice of orbitals often changes a share by 10 to 60% of itself, and typically moves a centre by 0.1 eV, or by 0.3 for an early metal's d and 0.7 for a metal's p."}, "notes": ["Our DFT code projects the states on free atoms' orbitals, made orthogonal by Löwdin's method, and our own script averages over energy, so counts and shares are approximate.", "A shell's centre is the mean energy of the middle 80% of its filled states, over all its element's atoms, and its marks are the means around their 10% and 90% points. Its count includes its share of the bonds, so a formally empty shell has one too.", "Energies are from the Fermi level, and states are counted down to −12 eV, or −17 for P 3p. A shell may have gaps between its marks, so its centre is a mean and needn't be a level. Weight in a distant band can pull a mark far out, and the centre too.", "Densities of states are of both spins, and are converged to about 5%, except beside narrow peaks and in dips. Those at the Fermi level are averaged over about 0.1 eV, so beside a steep edge they take in its tail.", "The rest of the states lies in shells that aren't named, such as most elements' outer s, or in no orbital, as between the atoms. Most metals' empty p shells aren't projected on, so their neighbours' counts and shares take in part of that weight."], "structure": {"cell": {"a": 5.042, "b": 2.937, "c": 11.643, "beta": 90.08}, "sites": [["Ni", "1a", 0, 0, 0], ["Ru", "1c", 0, 0, 0.5], ["Ru", "2n", 0.4976, 0.5, 0.7544], ["P", "2m", 0.1623, 0, 0.1834], ["P", "2m", 0.1631, 0, 0.6887], ["P", "2n", 0.3265, 0.5, 0.9408], ["P", "2n", 0.3367, 0.5, 0.4358]], "relaxed_in": "r²SCAN", "starting_structure": "a calculated one, made by putting other elements into a structure from the Materials Project or the Crystallography Open Database and relaxing it with the learned potential PET-OMat"}, "values": {"filled_shells": {"Ni 3d": {"electrons_per_atom": 8.7, "centre_eV": -3.53, "lower_mark_eV": -5.3, "upper_mark_eV": -2.1}, "Ru 4d": {"electrons_per_atom": 7.3, "centre_eV": -3.66, "lower_mark_eV": -6.8, "upper_mark_eV": -1.8}, "P 3p": {"electrons_per_atom": 3.4, "centre_eV": -4.76, "lower_mark_eV": -9.0, "upper_mark_eV": -1.9}}, "states_at_the_fermi_level_per_eV_per_atom": 0.31, "mean_states_per_eV_per_atom_in_ranges_from_the_fermi_level": {"−1.5 to 0 eV": 0.12, "−0.3 to 0 eV": 0.17, "0 to 0.3 eV": 0.42, "0 to 1.5 eV": 0.44}, "shares_at_the_fermi_level_percent": {"P 3p": 42, "Ru 4d": 34, "Ni 3d": 15, "the rest": 10}, "states_at_the_fermi_level_per_eV_per_atom_of_its_element": {"Ni 3d": 0.55, "Ru 4d": 0.42, "P 3p": 0.2}}, "ground_state": {"method": "r²SCAN", "program": "our DFT code", "energy_above_hull_meV_per_atom": 40, "magnetic_order": "none"}, "notes_on_the_results": {"notes": ["Within 1.5 eV of the Fermi level the density of states, per eV and atom and averaged over about 0.1 eV, is highest (0.60) at +0.60 eV. It stays above half of that from −0.03 to +1.33 eV. Within 1.5 eV of the Fermi level it is lowest (0.047) at −0.45 eV."]}, "run_times": {"this_property": ["Our DFT code, r²SCAN single point with density of states (12 atoms, 252 k-points, 1,716-point k-mesh for the density of states): 45 s on 16 vCPUs (AMD EPYC)."]}}